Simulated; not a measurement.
{"formula": "BaIrF6", "space_group": "R-3", "property": "vacancy", "of": {"defect": "Ir vacancy", "charge": 0}, "method": {"name": "r²SCAN supercell, relaxed in a fixed cell", "program": "dft", "known_error": "In 25 pure metals the vacancy's energy was 0.3 eV from the measured one on average and up to 1.1 eV off, and five vacancies other than O's in compounds with a gap were 0.2 to 1.1 eV too low; no alloy or metallic compound was checked, and of magnetic compounds only two oxides, whose O vacancies were 0.3 and 0.9 eV too high."}, "notes": ["Only the neutral defect was calculated, though in a crystal with a gap a charged one may cost less.", "The values leave out spin–orbit coupling.", "The remaining notes are on the crystal's structure and ground state.", "With spin–orbit coupling a gap in r²SCAN is usually too narrow, so it needn't be nearer the real one than the gap without.", "The magnetic orders were compared without spin–orbit coupling, which is strong on Ir, and can change which is lowest.", "r²SCAN can choose the wrong magnetic order, or give one to a crystal that really has none."], "caution": "The crystal's structure or ground state is in some doubt; see the notes after the results.", "values": {"formation_energy_with_its_atom_put_in_its_element_eV": null, "element_as": null, "change_of_net_moment_muB": null}, "structure": {"cell": {"a": 7.387, "c": 7.267}, "sites": [["Ba", "3a", 0, 0, 0], ["Ir", "3b", 0, 0, 0.5], ["F", "18f", 0.068, 0.2318, 0.6664]], "relaxed_in": "r²SCAN", "starting_structure": "a measured one from the Crystallography Open Database"}, "ground_state": {"method": "r²SCAN", "program": "dft", "energy_above_hull_meV_per_atom": 0, "magnetic_order": "ferromagnetic", "kind_of_order_is_decided_in_this_method": false}, "notes_on_the_results": {"notes": ["Its energy isn't settled. It changes the moments of atoms over 5.8 Å away by up to 0.3 μB, so the supercell has left the crystal's magnetic state. In a supercell of 64 atoms that repeats every 10.0 Å, the calculation gave 7.20 eV for the vacancy, against fcc Ir (space group Fm-3m). The vacancy is set against the supercell relaxed without it, which lies 0.05 eV above the undistorted crystal. The cell's net moment changed by +3.00 μB. A lone vacancy's energy in this crystal may be very different, so nothing here counts as a value. A learned potential (PET-OMat) gave DFT its first guess. Nine further starting structures for DFT had a new bond or two between the vacancy's anions, or one anion moved into the empty site. Those gave no clearly lower form.", "The remaining notes are on the crystal's structure and ground state.", "Learned potentials relaxed some other structures of this formula and put them higher, and DFT didn't calculate them, so one may still be lower.", "The magnetic order is undecided, since the lowest states are too close to rank with confidence.", "A distortion to a lower symmetry strains the crystal by up to 2.4% and shifts atoms by up to 0.02 Å, which is averaged out in the structure that is given.", "Without a U, the gap in r²SCAN of a compound with moments on an open d shell can be several times too narrow."]}, "run_times": {"this_property": ["The learned potential PET-OMat, relaxations of a supercell with a vacancy (63 atoms, 1 defect position): 1.9 min on 16 vCPUs (AMD EPYC).", "r²SCAN relaxation in a fixed cell, 15 runs (12 k-points, spin-polarised): from 53 s (63 atoms, 5 steps) to 10 min (63 atoms, 24 steps) on 16 vCPUs, summing to 62 min.", "r²SCAN single point, 17 runs (spin-polarised): from 19 s (8 atoms, 384 k-points) to 3.5 min (64 atoms, 48 k-points) on 16 vCPUs (AMD EPYC), summing to 24 min.", "r²SCAN single point (8 atoms, 96 k-points, spin-polarised): 13 s on 4 vCPUs (AMD EPYC).", "Together these used 24 vCPU-hours.", "Its runs, timed or not, include those on the perfect crystal, but not any shared ones behind its element's energy."]}}